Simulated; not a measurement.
{"formula": "Sr2Ir4Ga3Sn", "space_group": "P-4m2", "property": "Mössbauer parameters", "of": {"nucleus": "193Ir"}, "method": {"name": "r²SCAN", "program": "dft", "known_error": "These runs use's own PAW data, which differ from the ground state's."}, "notes": ["Spin–orbit coupling is left out, which can move the gradients at and beside Ir and Sn. In our tests it moved some heavy elements' by next to nothing, and Bi's in Bi₂Se₃ by over half."], "values": {"sites": {"Ir1": {"isomer_shift_mm_per_s": -0.22, "quadrupole_splitting_mm_per_s": 3.72, "Vzz_1e21_V_per_m2": 24.1, "asymmetry": 0, "Vzz_axis": "along c"}, "Ir2": {"isomer_shift_mm_per_s": -0.22, "quadrupole_splitting_mm_per_s": 3.71, "Vzz_1e21_V_per_m2": 24.0, "asymmetry": 0, "Vzz_axis": "along c"}, "Ir3": {"isomer_shift_mm_per_s": 0.91, "quadrupole_splitting_mm_per_s": -2.0, "Vzz_1e21_V_per_m2": -12.5, "asymmetry": 0.5, "Vzz_axis": "along c (towards a neighbouring Ga)"}}, "mean_isomer_shift_mm_per_s": 0.35}, "structure": {"cell": {"a": 4.36, "c": 10.42}, "sites": [["Sr", "2g", 0, 0.5, 0.234], ["Ir", "1a", 0, 0, 0], ["Ir", "1b", 0.5, 0.5, 0], ["Ir", "2g", 0, 0.5, 0.636], ["Ga", "1c", 0.5, 0.5, 0.5], ["Ga", "2g", 0, 0.5, 0.881], ["Sn", "1d", 0, 0, 0.5]], "relaxed_in": "r²SCAN", "starting_structure": "a calculated one from the Alexandria database"}, "ground_state": {"method": "r²SCAN", "program": "dft", "energy_above_hull_meV_per_atom": 53, "magnetic_order": "none"}, "notes_on_the_results": {"notes": ["The parameters are for atoms at rest. Velocities are for the γ ray of 73 keV. The splitting has the sign of eQVzz, for the ground level's tabulated quadrupole moment Q of +751 mb (Stone, IAEA, INDC(NDS)-0833, 2021). A site's number counts its element's sites in the structure's order.", "By Löwdin's projections in the DFT code, Ir1's d orbitals hold 8.16 electrons, and dxy + dx²−y² − (dxz + dyz)/2 − dz² is −0.22, with z along the axis of Vzz; Ir2's d orbitals hold 8.15 electrons, and dxy + dx²−y² − (dxz + dyz)/2 − dz² is −0.22, with z along the axis of Vzz; Ir3's d orbitals hold 8.25 electrons, and dxy + dx²−y² − (dxz + dyz)/2 − dz² is +0.04, with z along the axis of Vzz. These counts move charge from anions to cations, so they compare only between sites with like neighbours, and to about 0.03 electron. A positive imbalance makes Vzz more positive, but uneven p orbitals, which aren't counted, often outweigh it.", "The isomer shift is against Ir metal, from the density at the nucleus by a straight line that is fitted to the measured shifts of 7 sites. So few sites make the known error itself unsure, and five of them are complex ions, which we calculated in salts of our own choice."]}, "run_times": {"this_property": ["r²SCAN single point with electric field gradients (10 atoms, 1,960 k-points): 83 s on 4 vCPUs (Intel Xeon).", "r²SCAN single point with electric field gradients on a coarser k-mesh as a check (10 atoms, 968 k-points): 76 s on 4 vCPUs (Intel Xeon).", "r²SCAN single point (10 atoms, 432 k-points): 59 s on 4 vCPUs (AMD EPYC).", "Together these used 15 vCPU-minutes."]}}